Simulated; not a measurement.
{"formula": "ZrTiRh4Zn2", "space_group": "P4/mmm", "property": "relaxed structure and formation energy", "method": {"name": "r²SCAN", "program": "dft", "known_error": "On alloys and other crystals with few anions or none in our tests, it missed measured formation enthalpies by 0.05 eV per atom and volumes by 1.5% on average. Its competing phases and elements may have used any of our builds. Put on one zero, their energies agreed within 0.13 meV per atom in nine of ten, but about one magnetic run in fifty ended in another state."}, "notes": ["A learned potential took the relaxation's first steps, and DFT finished it. No distortion of lower symmetry was looked for, except any that an order of spins or orbitals brings, so the crystal may be unstable against one.", "The hull is built from a list of measured and predicted phases of these elements, in the same method. Most of those were relaxed by a learned potential and then loosely by DFT, which in a few left the potential's cell as it was.", "In our tests the cohesive energies of 22 transition metals missed by 0.4 eV per atom on average, and a compound carries its elements' errors in proportion.", "The states at the Fermi level are averaged over about 0.1 eV.", "A label such as Zn1 counts that element's sites, in the structure's order.", "Our list of phases has no other structure of this formula, so none was compared."], "structure": {"cell": {"a": 4.339, "c": 6.188}, "sites": [["Zr", "1a", 0, 0, 0], ["Ti", "1d", 0.5, 0.5, 0.5], ["Rh", "4i", 0, 0.5, 0.2605], ["Zn", "1b", 0, 0, 0.5], ["Zn", "1c", 0.5, 0.5, 0]], "relaxed_in": "r²SCAN", "before_relaxation": {"source": "a calculated one from the Open Quantum Materials Database", "space_group": "P4/mmm", "cell": {"a": 4.383, "c": 6.233}, "sites": [["Zr", "1a", 0, 0, 0], ["Ti", "1d", 0.5, 0.5, 0.5], ["Rh", "4i", 0, 0.5, 0.261], ["Zn", "1b", 0, 0, 0.5], ["Zn", "1c", 0.5, 0.5, 0]]}}, "values": {"formation_energy_eV_per_atom": -0.845, "energy_above_hull_meV_per_atom": 7, "cohesive_energy_eV_per_atom": 5.23, "band_gap_eV": 0.0, "states_at_fermi_level_per_eV_per_atom": 0.16, "unenhanced_sommerfeld_coefficient_mJ_per_K2_per_mol_of_atoms": 0.37, "density_g_per_cm3": 9.71, "volume_Å3_per_atom": 14.57, "magnetic_order": "none", "dimensions_of_bonding": 3, "is_polar": false, "nearest_neighbours_Å": {"Rh–Zn": 2.63, "Ti–Rh": 2.63, "Zr–Rh": 2.7}, "neighbours": {"Zr": "8 Rh at 2.70 Å and 6 Zn (4 at 3.07 and 2 at 3.09 Å)", "Ti": "8 Rh at 2.63 Å and 6 Zn (4 at 3.07 and 2 at 3.09 Å)", "Rh": "2 Ti at 2.63 Å, 4 Zn (2 at 2.63 and 2 at 2.70 Å), 2 Zr at 2.70 Å and 5 Rh (1 at 2.96 and 4 at 3.07 Å)", "Zn1": "8 Rh at 2.63 Å, 4 Ti at 3.07 Å and 2 Zr at 3.09 Å", "Zn2": "8 Rh at 2.70 Å, 4 Zr at 3.07 Å and 2 Ti at 3.09 Å"}, "lowest_mixture_of_other_formulas": [{"formula": "TiRh2Zn", "space_group": "Fm-3m", "share_of_atoms": 0.5, "formation_energy_eV_per_atom": -0.856, "structure_is_from": "the Materials Project"}, {"formula": "ZrRh2Zn", "space_group": "Fm-3m", "share_of_atoms": 0.5, "formation_energy_eV_per_atom": -0.848, "structure_is_from": "the Materials Project"}], "energy_above_that_mixture_meV_per_atom": 7}, "notes_on_the_results": {"notes": ["The formation energy is relative to ω-Zr (lower in r²SCAN than its usual form), ω-Ti (lower in r²SCAN than its usual form), fcc Rh and hcp Zn.", "No lower state came from starting with parallel or opposed spins.", "Its electrons could fill whole bands, but these overlap the next by at least 0.75 eV."]}, "run_times": {"relaxation_and_ground_state": ["The learned potential PET-MAD, first guess at the structure, which DFT may not use (8 atoms): 16 s on 4 vCPUs (Intel Xeon).", "r²SCAN single point, 10 runs: from 8 s (8 atoms, 256 k-points, light settings) to 47 s (16 atoms, 128 k-points, spin-polarised, light settings) on 4 vCPUs (AMD EPYC), summing to 3.2 min.", "r²SCAN relaxation (8 atoms, 360 k-points, 4 steps): 16 s on 4 vCPUs (AMD EPYC).", "r²SCAN single point with band energies (8 atoms, 392 k-points, bands at 186 k-points): 16 s on 4 vCPUs (AMD EPYC).", "Together these used 16 vCPU-minutes."]}}